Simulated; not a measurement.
{"formula": "PdCrO2", "space_group": "R-3m", "property": "Bader charges", "method": {"name": "r²SCAN+U (U = 1 eV on Cr), with Bader's analysis of the density", "program": "our DFT code", "known_error": "In our tests on over 100 crystals, our DFT code's and VASP's mean charges of an element differed by 0.01 e in the median, and by about 0.3 e at most, in perchlorates, where our DFT code's match a calculation with all the electrons."}, "notes": ["A Bader charge is not an oxidation state: in a salt it's usually smaller, and in an alloy it also counts how the atoms share the space.", "Our own script averages the atoms' charges, and gives any maximum of the density on a bond between two like atoms of a non-metal or metalloid to those atoms.", "Electrons between the atoms, as in an electride, count as an atom's unless the density has a maximum there.", "The remaining notes are on the crystal's structure and ground state.", "A non-collinear magnetic order, of which none was calculated, may be lower.", "r²SCAN+U can choose the wrong magnetic order, or give one to a crystal that really has none."], "caution": "The crystal's structure or ground state is in some doubt; see the notes after the results.", "values": {"mean_charges_e": {"Pd": 0.47, "Cr": 1.86, "O": -1.16}, "mean_basin_volumes_Å3": {"Pd": 16.9, "Cr": 7.4, "O": 10.3}}, "structure": {"cell": {"a": 2.929, "c": 18.145}, "sites": [["Pd", "3a", 0, 0, 0], ["Cr", "3b", 0, 0, 0.5], ["O", "6c", 0, 0, 0.1106]], "relaxed_in": "r²SCAN+U (U = 1 eV on Cr)", "starting_structure": "a calculated one from the Materials Project"}, "ground_state": {"method": "r²SCAN+U", "program": "our DFT code", "energy_above_hull_meV_per_atom": 0, "magnetic_order": "antiferromagnetic"}, "notes_on_the_results": {"notes": ["The remaining notes are on the crystal's structure and ground state.", "In its magnetic order, a distortion strains the crystal by up to 0.4% and shifts atoms by up to 0.02 Å, which is averaged out in the structure that is given.", "The crystal comes out as a metal with its U, which suits insulators: a U favours moments, and an order of charges or orbitals that would open a gap can be missed."]}, "run_times": {"this_property": ["Our DFT code, r²SCAN+U single point with Bader charges (16 atoms, 1,568 k-points, spin-polarised): 2.6 min on 16 vCPUs (AMD EPYC)."]}}